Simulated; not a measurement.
{"formula": "Y3Mg2TiS8", "space_group": "R-3m", "property": "electric field gradients and quadrupole couplings", "method": {"name": "r²SCAN", "program": "dft", "known_error": "In our tests on 74 crystals, none a known magnet or with a U, 83 quadrupole couplings lay typically 10% from the measured ones, but small ones can be far off, and in four salts with nearly degenerate d orbitals Fe's Mössbauer splittings were mostly 1.6 to 3 times too large."}, "notes": ["The gradients are for atoms at rest. Vzz is the tensor's principal value of largest size. A coupling is the size of eQVzz/h, for the isotope's tabulated quadrupole moment Q (Stone, IAEA, INDC(NDS)-0833, 2021). A site's number counts its element's sites in the structure's order.", "The gradients are those of the magnetic state, whose order, uneven filling of the orbitals or slight distortion can give a site a gradient or an asymmetry that the structure's symmetry forbids. Where it makes a site's atoms differ, the largest is given. An NQR line leaves out the hyperfine field of that order, which would split it.", "The remaining notes are on the crystal's structure and ground state.", "r²SCAN can choose the wrong magnetic order, or give one to a crystal that really has none."], "caution": "Some of these results are doubtful; see the notes after them.", "structure": {"cell": {"a": 7.798, "c": 18.72}, "sites": [["Y", "9d", 0.5, 0, 0.5], ["Mg", "6c", 0, 0, 0.3752], ["Ti", "3a", 0, 0, 0], ["S", "6c", 0, 0, 0.2456], ["S", "18h", 0.1555, 0.8445, 0.0785]], "relaxed_in": "r²SCAN", "starting_structure": "a calculated one from the Materials Project"}, "values": {"sites": {"Y": {"Vzz_1e21_V_per_m2": 1.77, "asymmetry": 0.85}, "Mg": {"Vzz_1e21_V_per_m2": 0.17, "asymmetry": 0.0, "isotope": "25Mg", "quadrupole_coupling_size_MHz": 0.82, "highest_NQR_line_MHz": 0.246}, "Ti": {"Vzz_1e21_V_per_m2": -6.61, "asymmetry": 0.0, "Vzz_axis": "along c", "isotope": "49Ti", "quadrupole_coupling_size_MHz": 39.5, "highest_NQR_line_MHz": 8.46}, "S1": {"Vzz_1e21_V_per_m2": 2.29, "asymmetry": 0.0, "isotope": "33S", "quadrupole_coupling_size_MHz": 3.85, "highest_NQR_line_MHz": 1.92}, "S2": {"Vzz_1e21_V_per_m2": 3.71, "asymmetry": 0.39, "isotope": "33S", "quadrupole_coupling_size_MHz": 6.22, "highest_NQR_line_MHz": 3.19}}}, "ground_state": {"method": "r²SCAN", "program": "dft", "energy_above_hull_meV_per_atom": 47, "magnetic_order": "ferromagnetic", "kind_of_order_is_decided_in_this_method": false}, "notes_on_the_results": {"notes": ["Where the asymmetry is near 1, Vzz's sign and axis say little.", "The remaining notes are on the crystal's structure and ground state.", "The magnetic order is undecided, since the lowest states are too close to rank with confidence.", "The gap depends on the order: in r²SCAN and on the same k-points, another state, with opposed spins and no net moment, has a gap that is 0.11 eV wider.", "Without a U, the gap in r²SCAN of a compound with moments on an open d shell can be several times too narrow."]}, "run_times": {"this_property": ["r²SCAN single point with electric field gradients (14 atoms, 128 k-points, spin-polarised): 34 s on 4 vCPUs (AMD EPYC)."]}}